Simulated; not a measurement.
{"title": "Electromigration: the electrons' wind on Os as it jumps into a vacancy of OsAl", "method": "Plane-wave PAW DFT, at 570 eV with a Fermi–Dirac smearing of 0.1 eV and no spin–orbit coupling, in a cell of 108 sites at the cold lattice. r²SCAN relaxed this named jump's ends, from shaken starts, and its path, by a nudged elastic band of five images that also tried three routes to the side, and searched its start and top for lower electronic states. Other routes through the crystal weren't searched here. On a spline through that band, and with no further relaxation, 13 images (half of them by symmetry) gave self-consistent Hamiltonians on 4×4×4 k-points, which the program projected on s, p and d orbitals on 2×2×2. The highest energy is that of a parabola through the top three. The wind is from our own script, and not from that program. It sets each Hamiltonian into the infinite crystal, solves for the scattered waves at the Fermi level (broadened by 0.06 eV) to all orders, fills them as a current would with one relaxation time for all, and sums their work on the atom and its yielding neighbours. Between images it interpolates the Hamiltonians by a cubic, and takes more points of that wherever the force peaks. PBEsol, RPBE and LAK take the same path, scaled to each one's own volume of the crystal, and start from the same spin state. This is a jump in the bulk, whereas atoms in a thin line mostly move along its boundaries and faces. LAK's energies aren't given.", "our tests": "From cells of 64 sites to ones of 108 or 125, r²SCAN's K changed by 1 to 11% for the own atoms of Al, Cu and Mo, by 9 µΩ·cm (over half of a value near zero) for Rh's, and by 40% for Ni in NiAl. From about 100 sites to twice as many, it changed by 7% for that jump and by 4% for one of Al in CuAl2. Twice as many images changed it by 2% or less for Mn in Cu and Nb in Al3Nb, by 3 and 12 µΩ·cm (17% and nearly all, of values near zero) for Ir in IrAl and Rh in RhSi, and by 6 to 48% for Co in Cu, Rh, Ir, W and Co2Si, whose electronic state seems to switch on the way. A band of 11 images changed it by at most 5% in five crooked jumps, and twice the broadening raised Mo's by 11%. On unrelaxed jumps in PBEsol, a rough second route through the program's own linear response gave the force at the top within about 15% in Cu and Al and 35% in Mo. The single relaxation time is untested, and matters most where electrons and holes nearly cancel.", "lab check": "This method missed its lab check. Against 14 firmly measured effective charges times resistivities, nearly all in noble or simple metals, the main method had the wrong sign in 1 (sodium, whose cold cell distorted), and erred by a factor of 1.7 on average, with a wrong sign counted as tenfold. Against 14 less certain ones it had the wrong sign in 4, and the factor was 3.3. In transition metals its sign was wrong in 3 of 4. Most measurements include the direct force, and laboratories differ severalfold. We found none for Ru, Mo, Rh, Ir, W or a compound.", "host": {"formula": "OsAl", "structure": "CsCl type", "space group": "Pm-3m (221)", "a, b and c in r²SCAN, Å": [2.998, 2.998, 2.998]}, "jump": {"sites": "from the Os site to another", "length, Å": 3.0, "in units of a, b and c": [1.0, 0.0, 0.0], "its path, in r²SCAN": "With its copies this jump leads through the whole crystal."}, "result": {"about": "K is the current's work over the whole jump, divided by the jump's length, the charge e and the current density. It's negative where the atom is pushed along the electrons' flow, towards the anode, and K over the metal's resistivity is the wind's part of this jump's effective charge Z*. The field's direct force isn't in it. An element's measured Z* combines all the jumps that carry it through the crystal, and a solute's also has the flow of vacancies around it.", "the wind's coefficient K, in µΩ·cm, for a current along the jump": {"r²SCAN": -92, "PBEsol": -91, "RPBE": -94, "LAK": -100}, "K with the Fermi level 0.05 eV lower and higher, in r²SCAN": [-87, -96], "direction": "As calculated, with the current along the jump, the wind pushes it along the electrons' flow in each method, and their range is 10% of their mean. K's real sign may be the opposite, since this method often had the wrong sign against the few, uncertain measurements in transition metals.", "the size of its mean force at 10 MA/cm², in r²SCAN, eV/µm": 0.092, "the highest energy over the start, with no current, eV": {"r²SCAN": 2.82, "PBEsol": 2.93, "RPBE": 2.67}, "rates": {"about": "The common logarithm of (kT/h) exp(−E/kT), per second, for this jump once the vacancy is there, with the highest energy as E. The prefactor is assumed, so it may be a power of ten or two off. In our tests, larger cells changed such barriers by up to 7%, or by up to about 2.5 powers of ten at 105 °C.", "105 °C": {"r²SCAN": -24.7, "PBEsol": -26.2, "RPBE": -22.7}, "400 °C": {"r²SCAN": -8.0, "PBEsol": -8.8, "RPBE": -6.8}}}, "along the path, in r²SCAN": {"the atom's progress along the jump at each image, Å": [-0.04, 0.1, 0.29, 0.56, 0.87, 1.19, 1.5, 1.81, 2.13, 2.44, 2.71, 2.9, 3.04], "energy at each image, eV": [0.0, 0.14, 0.55, 1.26, 2.04, 2.61, 2.82, 2.61, 2.04, 1.26, 0.55, 0.14, 0.0], "K in each stretch between images, µΩ·cm": [337, 148, -24, -139, -240, -278, -278, -240, -139, -24, 148, 337], "its nearest atoms in r²SCAN, Å": {"at the start": ["4 Al at 2.59", "4 Al at 2.61", "1 Os at 2.97", "4 Os at 2.98"], "at the top": ["4 Al at 2.41"]}, "the whole defect's resistivity, µΩ·cm per at.%": {"by our script, with Ziman's formula, along the jump": {"at the start": 8.98, "at the middle image": 18.5}}}, "series": ["The electrons' wind on the host atoms in conductors for wiring"], "structures, in r²SCAN": {"crystal": {"primitive vectors, Å": [[2.998, 0.0, 0.0], [0.0, 2.998, 0.0], [0.0, 0.0, 2.998]], "atoms, Å": ["Al 0 0 0", "Os 1.499 1.499 1.499"], "supercell, in primitive vectors": [[3, 0, 3], [0, 3, 3], [0, -3, 3]]}, "the jump's two sites, Å": [[1.499, 1.499, 1.499], [4.497, 1.499, 1.499]], "the atom and its nearest at the start, from its first site": ["Os -0.039 0 -0.001", "Al -1.507 1.509 -1.51", "Al -1.507 -1.509 -1.51", "Al -1.506 -1.509 1.51", "Al -1.506 1.509 1.51", "Al 1.516 1.48 1.48", "Al 1.516 -1.48 1.48", "Al 1.515 1.483 -1.481", "Al 1.515 -1.483 -1.481", "Os -3.005 0 0.001", "Os 0.018 0 -2.978", "Os 0.014 2.979 0", "Os 0.014 -2.98 0", "Os 0.017 0 2.979", "Os -3.002 -2.996 0", "Os -3.002 0 -2.996", "Os -3.002 2.996 0", "Os -3.002 0 2.996"], "the atom and its nearest at the top, from its first site": ["Os 1.499 0 0", "Al 1.498 1.699 -1.704", "Al 1.5 1.699 1.704", "Al 1.5 -1.699 1.704", "Al 1.498 -1.699 -1.704", "Os 0.057 2.993 0.001", "Os 0.057 -2.993 0.001", "Os 2.941 2.993 -0.001", "Os 2.941 -2.993 -0.001", "Os 0.05 0 2.998", "Os 2.948 0 -2.998", "Os 0.048 0 -2.999", "Os 2.95 0 2.999", "Al -1.418 1.463 -1.458", "Al -1.418 -1.463 -1.458", "Al -1.42 -1.461 1.458", "Al -1.419 1.461 1.458", "Al 4.416 1.463 1.458", "Al 4.418 -1.461 -1.458", "Al 4.416 -1.463 1.458", "Al 4.417 1.461 -1.458"]}, "run_times": ["r²SCAN relaxation of the perfect crystal (2 atoms): 7 s on 8 vCPUs (Intel Xeon).", "r²SCAN relaxations and nudged elastic band in the DFT code (107 atoms): 4,569 s on 16 vCPUs (Intel Xeon 6975P-C).", "r²SCAN single points along a jump, with their models in local orbitals, in the DFT code (107 atoms): 1,424 s on 32 vCPUs (Intel Xeon).", "PBEsol stresses of the perfect crystal, for its volume, in the DFT code (2 atoms): 14 s on 8 vCPUs (Intel Xeon).", "PBEsol single points along a jump, with their models in local orbitals, in the DFT code (107 atoms): 1,953 s on 32 vCPUs (Intel Xeon).", "RPBE stresses of the perfect crystal, for its volume, in the DFT code (2 atoms): 13 s on 8 vCPUs (Intel Xeon).", "RPBE single points along a jump, with their models in local orbitals, in the DFT code (107 atoms): 703 s on 32 vCPUs (AMD EPYC).", "LAK stresses of the perfect crystal, for its volume, in the DFT code (2 atoms): 16 s on 8 vCPUs (Intel Xeon).", "LAK single points along a jump, with their models in local orbitals, in the DFT code (107 atoms): 2,298 s on 32 vCPUs (Intel Xeon).", "r²SCAN residual resistivity in the DFT code (107 atoms): 155 s on 16 vCPUs (AMD EPYC)."]}